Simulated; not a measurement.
{"formula": "ZrTiAu6", "space_group": "C2/m", "property": "Mössbauer parameters", "of": {"nucleus": "197Au"}, "method": {"name": "r²SCAN", "program": "dft", "known_error": "Those of linear gold(I) were 11 to 38% too small, and those of square-planar gold(III) up to 1.9 mm/s off, most of all where the measured one is near zero. These runs use the DFT code's usual PAW data, as the ground state did."}, "notes": ["The hyperfine field rests on the calculated magnetic order, leaves out its orbital and dipolar parts, which can be as large, and isn't given as a value. It has hardly been tested at this nucleus, and may be several times off.", "Spin–orbit coupling is left out, which can move the gradients at and beside Au. In our tests it moved some heavy elements' by next to nothing, and Bi's in Bi₂Se₃ by over half.", "The gradients are those of the magnetic state, whose order, uneven filling of the orbitals or slight distortion can give a site a gradient or an asymmetry that the structure's symmetry forbids.", "The line was fitted to shifts from −1.47 to +2.45 mm/s, so one outside that range may be further off.", "The remaining notes are on the crystal's structure and ground state.", "r²SCAN can give a metal moments that are too large, or that the real one lacks, and can choose the wrong order."], "caution": "Some of these results are doubtful; see the notes after them.", "values": {"sites": {"Au1": {"isomer_shift_mm_per_s": null, "quadrupole_splitting_mm_per_s": -0.77, "Vzz_1e21_V_per_m2": -7.25, "asymmetry": 0.13, "Vzz_axis": "at 50° to its shortest bond (to Ti)", "contact_hyperfine_field_T": null}, "Au2": {"isomer_shift_mm_per_s": null, "quadrupole_splitting_mm_per_s": -0.56, "Vzz_1e21_V_per_m2": -5.26, "asymmetry": 0.04, "Vzz_axis": "at 48° to its shortest bond (to Au)", "contact_hyperfine_field_T": null}, "Au3": {"isomer_shift_mm_per_s": null, "quadrupole_splitting_mm_per_s": 0.36, "Vzz_1e21_V_per_m2": 3.4, "asymmetry": 0.26, "Vzz_axis": "at 43° to its shortest bond (to Au)", "contact_hyperfine_field_T": null}}}, "structure": {"cell": {"a": 8.813, "b": 4.293, "c": 8.562, "beta": 119.06}, "sites": [["Zr", "2a", 0, 0, 0], ["Ti", "2c", 0, 0, 0.5], ["Au", "4i", 0.2478, 0, 0.8675], ["Au", "4i", 0.2517, 0, 0.381], ["Au", "4i", 0.4967, 0, 0.2503]], "relaxed_in": "r²SCAN", "starting_structure": "a calculated one from the Alexandria database"}, "ground_state": {"method": "r²SCAN", "program": "dft", "energy_above_hull_meV_per_atom": 79, "magnetic_order": "antiferromagnetic"}, "notes_on_the_results": {"notes": ["The parameters are for atoms at rest. Velocities are for the γ ray of 77.3 keV. The splitting has the sign of eQVzz, for the ground level's tabulated quadrupole moment Q of +547 mb (Stone, IAEA, INDC(NDS)-0833, 2021). A site's number counts its element's sites in the structure's order.", "At Au1 the isomer shift comes out as +3.54 mm/s.", "At Au1 the calculation gives a contact hyperfine field of size 4.4 T.", "At Au2 the isomer shift comes out as +2.95 mm/s.", "At Au2 the calculation gives a contact hyperfine field of size 5.8 T.", "At Au3 the isomer shift comes out as +1.36 mm/s.", "At Au3, a coarser mesh of k-points changes the quadrupole splitting by 0.02 mm/s.", "At Au3 the calculation gives a contact hyperfine field of size 0.2 T.", "By Löwdin's projections in the DFT code, Au1's d orbitals hold 9.62 electrons, and dxy + dx²−y² − (dxz + dyz)/2 − dz² is +0.03, with z along the axis of Vzz; Au2's d orbitals hold 9.65 electrons, and dxy + dx²−y² − (dxz + dyz)/2 − dz² is +0.02, with z along the axis of Vzz; Au3's d orbitals hold 9.67 electrons, and dxy + dx²−y² − (dxz + dyz)/2 − dz² is −0.03, with z along the axis of Vzz. These counts move charge from anions to cations, so they compare only between sites with like neighbours, and to about 0.03 electron. A positive imbalance makes Vzz more positive, but uneven p orbitals, which aren't counted, often outweigh it.", "The isomer shift is against a source in Pt, from the density at the nucleus by a straight line that is fitted to the measured shifts of 12 sites. It misses those by nearly a fifth of their range, so the shift isn't given as a value."]}, "run_times": {"this_property": ["r²SCAN single point with electric field gradients (16 atoms, 728 k-points, spin-polarised): 12 min on 60 vCPUs (Intel Xeon).", "r²SCAN single point with electric field gradients on a coarser k-mesh as a check (16 atoms, 350 k-points, spin-polarised): 3.0 min on 16 vCPUs (Intel Xeon).", "r²SCAN single point (16 atoms, 360 k-points, spin-polarised): 4.3 min on 16 vCPUs (AMD EPYC).", "Together these used 14 vCPU-hours."]}}